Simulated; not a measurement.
{"material": "β-Al₀.₇₅In₀.₂₅GaO₃/β-AlGaO₃ on β-Al₀.₇₅In₀.₂₅GaO₃(010)", "family": "junctions of β-Ga₂O₃'s alloys", "design": {"substrate": "beta-Al0.75In0.25GaO3", "face": "010", "first": "beta-Al0.75In0.25GaO3", "second": "beta-AlGaO3"}, "junction": "β-Al₀.₇₅In₀.₂₅GaO₃/β-AlGaO₃ on β-Al₀.₇₅In₀.₂₅GaO₃(010)", "structure": "β-gallia", "substrate": "β-Al₀.₇₅In₀.₂₅GaO₃", "face": "(010)", "method": {"program": "dft", "version": "0.2.0 for most permittivities and relaxations of superlattices", "settings": "PAW at 520 eV. Each layer is relaxed in r²SCAN as a strained bulk crystal. Its band edges are those of a dielectric-dependent hybrid, which is PBE0 with its share of exact exchange set once to the inverse of the layer's electronic permittivity in r²SCAN. r²SCAN adds the shifts from a finer k-mesh and from spin–orbit coupling. The potentials at the atoms of an r²SCAN superlattice line up the two layers, whose middles are held while the interfaces relax, and the barriers are the mean of its two interfaces'."}, "check_against_measurements": {"summary": "The barrier for electrons was compared with 10 measured junctions of β-(Al,Ga)₂O₃ on β-Ga₂O₃ (Bhuiyan et al., 2020, 2021 and 2023; Wakabayashi et al., 2018), each a valence offset from photoemission plus measured gaps, with up to 52% Al, which was rounded to eighths. Its mean error was 0.07 eV in a value and 0.12 eV in a change between two junctions, but nine of the ten come from one laboratory and are uncertain by 0.15 to 0.2 eV, and four are on (100), which isn't offered here since its calculated value depends by up to 0.2 eV on where the alloy's cell is cut. The barrier for holes, on which the type of alignment rests, failed its check, and the face's effect, alloys with In or more Al, other substrates and the gaps are unchecked.", "properties": {"barrier for electrons": {"bar": "met", "least_change_taken_as_resolved": "0.2 eV"}}, "failed": {"barrier for holes": "an error in a change of 0.133 eV, against a bar of 0.06 and 0.125 for predicting no change"}}, "warnings": "An alloy is one small ordered cell, the interfaces are undoped, and the atoms don't vibrate. Whether a layer could be grown, or would relax its strain, separate or take another structure, is untested.", "definitions": "The barrier for electrons is the second layer's conduction edge less the first's, and that for holes is the first's valence edge less the second's. Of the four methods, the last is the result, and the only one that the check against measurements speaks of. The substrate only sets the lattice in the plane. Strain is positive under tension, against a lattice that in an alloy is interpolated linearly between calculated ones.", "barriers_from_the_first_layer_into_the_second_eV": {"r²SCAN": {"electrons": 0.508, "holes": -0.09}, "HSE06": {"electrons": 0.516, "holes": -0.059}, "dielectric-dependent hybrid": {"electrons": 0.562, "holes": 0.024}, "that hybrid with spin–orbit coupling": {"electrons": 0.562, "holes": 0.024}}, "calculated_alignment": "between straddling and staggered, as one barrier is under 0.1 eV", "layers": [{"material": "β-Al₀.₇₅In₀.₂₅GaO₃", "is_an_ordered_model_of_an_alloy": true, "strains_along_the_cell_vectors_in_the_plane_percent": [0.0, 0.0], "principal_strains_in_the_plane_percent": [0.0, 0.0], "strain_along_the_growth_percent": -0.49, "mean_bonds_A": {"In–O": 2.13, "Al–O": 1.947, "Ga–O in tetrahedra": 1.844}, "electronic_permittivity_r2scan": 3.49, "share_of_exact_exchange": 0.287, "orbitals_of_the_edges_r2scan": {"valence": {"O 2p": 0.982, "Ga 3d": 0.01}, "conduction": {"O 2s": 0.294, "O 2p": 0.073, "In 5s": 0.153, "Al 3s": 0.122, "Ga 4s": 0.344, "Ga 4p": 0.009}}, "gap_eV": {"r²SCAN": 3.335, "HSE06": 4.442, "dielectric-dependent hybrid": 5.547, "that hybrid with spin–orbit coupling": 5.548}, "structure_before_relaxing_A": {"symbols": ["O", "O", "O", "O", "O", "O", "O", "O", "O", "O", "O", "O", "In", "Al", "Al", "Al", "Ga", "Ga", "Ga", "Ga"], "cell": [[5.79, 0.0, 0.0], [-2.845791, 11.933369, 0.0], [0.0, 0.0, 3.037]], "positions": [[0.167344, 1.969006, 0.0], [2.767448, 2.064473, 0.0], [0.076518, 5.918951, 0.0], [2.867691, 6.014418, 0.0], [0.176761, 9.868896, 0.0], [2.776865, 9.964363, 0.0], [4.290587, 0.047733, 1.5185], [1.599656, 3.902212, 1.5185], [4.19976, 3.997679, 1.5185], [-1.255551, 7.93569, 1.5185], [1.344553, 8.031157, 1.5185], [-1.346378, 11.885636, 1.5185], [3.004371, 4.057345, 0.0], [-0.060162, 7.876024, 0.0], [1.362733, 1.909339, 1.5185], [1.581476, 10.02403, 1.5185], [4.346929, 1.074003, 0.0], [-1.40272, 10.859366, 0.0], [0.020176, 4.892681, 1.5185], [2.924033, 7.040688, 1.5185]]}, "structure_after_relaxing_A": {"symbols": ["O", "O", "O", "O", "O", "O", "O", "O", "O", "O", "O", "O", "In", "Al", "Al", "Al", "Ga", "Ga", "Ga", "Ga"], "cell": [[5.79, 0.0, 0.0], [-2.845791, 11.933369, 0.0], [0.0, 0.0, 3.022105]], "positions": [[0.161648, 1.794958, -0.0], [2.673943, 1.900248, -0.0], [0.14448, 6.068286, 0.0], [2.919222, 6.204329, 0.0], [0.187159, 9.857999, -0.0], [2.715973, 9.954465, -0.0], [4.26565, -0.07098, 1.511052], [1.460451, 3.779613, 1.511052], [4.383364, 3.977913, 1.511052], [-1.143533, 7.99454, 1.511052], [1.336253, 8.132094, 1.511052], [-1.394857, 11.852549, 1.511052], [2.978129, 4.076707, 0.0], [0.004261, 7.948561, 0.0], [1.295653, 1.781348, 1.511052], [1.540155, 10.031874, 1.511052], [4.304867, 0.977028, -0.0], [-1.437656, 10.811824, -0.0], [0.067707, 5.015073, 1.511052], [2.979221, 7.245262, 1.511052]]}}, {"material": "β-AlGaO₃", "is_an_ordered_model_of_an_alloy": true, "strains_along_the_cell_vectors_in_the_plane_percent": [1.33, 1.97], "principal_strains_in_the_plane_percent": [1.19, 2.34], "strain_along_the_growth_percent": -1.61, "mean_bonds_A": {"Al–O": 1.942, "Ga–O in tetrahedra": 1.853}, "electronic_permittivity_r2scan": 3.37, "share_of_exact_exchange": 0.297, "orbitals_of_the_edges_r2scan": {"valence": {"O 2p": 0.98, "Ga 4p": 0.008}, "conduction": {"O 2s": 0.301, "O 2p": 0.06, "Al 3s": 0.198, "Ga 4s": 0.423, "Ga 4p": 0.016}}, "gap_eV": {"r²SCAN": 3.753, "HSE06": 4.899, "dielectric-dependent hybrid": 6.133, "that hybrid with spin–orbit coupling": 6.134}, "structure_before_relaxing_A": {"symbols": ["O", "O", "O", "O", "O", "O", "O", "O", "O", "O", "O", "O", "Al", "Al", "Al", "Al", "Ga", "Ga", "Ga", "Ga"], "cell": [[5.79, 0.0, 0.0], [-2.845791, 11.933369, 0.0], [0.0, 0.0, 2.943015]], "positions": [[0.167344, 1.969006, 0.0], [2.767448, 2.064473, 0.0], [0.076518, 5.918951, 0.0], [2.867691, 6.014418, 0.0], [0.176761, 9.868896, 0.0], [2.776865, 9.964363, 0.0], [4.290587, 0.047733, 1.471507], [1.599656, 3.902212, 1.471507], [4.19976, 3.997679, 1.471507], [-1.255551, 7.93569, 1.471507], [1.344553, 8.031157, 1.471507], [-1.346378, 11.885636, 1.471507], [3.004371, 4.057345, 0.0], [-0.060162, 7.876024, 0.0], [1.362733, 1.909339, 1.471507], [1.581476, 10.02403, 1.471507], [4.346929, 1.074003, 0.0], [-1.40272, 10.859366, 0.0], [0.020176, 4.892681, 1.471507], [2.924033, 7.040688, 1.471507]]}, "structure_after_relaxing_A": {"symbols": ["O", "O", "O", "O", "O", "O", "O", "O", "O", "O", "O", "O", "Al", "Al", "Al", "Al", "Ga", "Ga", "Ga", "Ga"], "cell": [[5.79, 0.0, 0.0], [-2.845791, 11.933369, 0.0], [0.0, 0.0, 2.926095]], "positions": [[0.211317, 1.94091, -0.0], [2.762703, 2.097793, 0.0], [0.080638, 5.986412, 0.0], [2.863571, 5.946957, -0.0], [0.181506, 9.835576, -0.0], [2.732892, 9.992459, 0.0], [4.286467, -0.019727, 1.463047], [1.604401, 3.868892, 1.463047], [4.155788, 4.025774, 1.463047], [-1.211579, 7.907595, 1.463047], [1.339808, 8.064477, 1.463047], [-1.342258, 11.953096, 1.463047], [2.969191, 4.062578, 0.0], [-0.024982, 7.870791, 0.0], [1.397914, 1.904106, 1.463047], [1.546295, 10.029263, 1.463047], [4.361988, 1.085505, 0.0], [-1.417779, 10.847864, 0.0], [0.005116, 4.881179, 1.463047], [2.939093, 7.05219, 1.463047]]}}], "superlattice": {"thicknesses_A": {"β-Al₀.₇₅In₀.₂₅GaO₃": 10.6, "β-AlGaO₃": 10.2}, "atoms_held": [2, 5, 9, 12, 16, 19, 22, 25, 29, 32, 36, 39, 44, 47, 50, 53, 58, 61, 64, 67, 71, 74, 78, 81, 85, 88, 93, 96, 100, 103, 107, 110, 113, 116, 121, 124, 127, 130, 135, 138], "structure_before_relaxing_A": {"symbols": ["O", "O", "O", "O", "O", "O", "O", "O", "O", "O", "O", "O", "O", "O", "O", "O", "O", "O", "O", "O", "O", "O", "O", "O", "O", "O", "O", "O", "O", "O", "O", "O", "O", "O", "O", "O", "O", "O", "O", "O", "O", "O", "In", "In", "In", "In", "Al", "Al", "Al", "Al", "Al", "Al", "Al", "Al", "Al", "Al", "Ga", "Ga", "Ga", "Ga", "Ga", "Ga", "Ga", "Ga", "Ga", "Ga", "Ga", "Ga", "Ga", "Ga", "O", "O", "O", "O", "O", "O", "O", "O", "O", "O", "O", "O", "O", "O", "O", "O", "O", "O", "O", "O", "O", "O", "O", "O", "O", "O", "O", "O", "O", "O", "O", "O", "O", "O", "O", "O", "O", "O", "O", "O", "O", "O", "Al", "Al", "Al", "Al", "Al", "Al", "Al", "Al", "Al", "Al", "Al", "Al", "Al", "Al", "Ga", "Ga", "Ga", "Ga", "Ga", "Ga", "Ga", "Ga", "Ga", "Ga", "Ga", "Ga", "Ga", "Ga"], "cell": [[5.79, 0.0, 0.0], [-2.845791, 11.933369, 0.0], [0.0, 0.0, 20.8187]], "positions": [[0.161648, 1.794958, 0.0], [0.161648, 1.794958, 3.022105], [0.161648, 1.794958, 6.04421], [0.161648, 1.794958, 9.066315], [2.673943, 1.900248, 3.022105], [2.673943, 1.900248, 6.04421], [2.673943, 1.900248, 9.066315], [0.14448, 6.068286, 0.0], [0.14448, 6.068286, 3.022105], [0.14448, 6.068286, 6.04421], [0.14448, 6.068286, 9.066315], [2.919222, 6.204329, 3.022105], [2.919222, 6.204329, 6.04421], [2.919222, 6.204329, 9.066315], [0.187159, 9.857999, 0.0], [0.187159, 9.857999, 3.022105], [0.187159, 9.857999, 6.04421], [0.187159, 9.857999, 9.066315], [2.715973, 9.954465, 3.022105], [2.715973, 9.954465, 6.04421], [2.715973, 9.954465, 9.066315], [1.419859, 11.862389, 1.511052], [1.419859, 11.862389, 4.533157], [1.419859, 11.862389, 7.555262], [1.460451, 3.779613, 1.511052], [1.460451, 3.779613, 4.533157], [1.460451, 3.779613, 7.555262], [1.460451, 3.779613, 10.577367], [4.383364, 3.977913, 1.511052], [4.383364, 3.977913, 4.533157], [4.383364, 3.977913, 7.555262], [-1.143533, 7.99454, 1.511052], [-1.143533, 7.99454, 4.533157], [-1.143533, 7.99454, 7.555262], [-1.143533, 7.99454, 10.577367], [1.336253, 8.132094, 1.511052], [1.336253, 8.132094, 4.533157], [1.336253, 8.132094, 7.555262], [-1.394857, 11.852549, 1.511052], [-1.394857, 11.852549, 4.533157], [-1.394857, 11.852549, 7.555262], [-1.394857, 11.852549, 10.577367], [2.978129, 4.076707, 0.0], [2.978129, 4.076707, 3.022105], [2.978129, 4.076707, 6.04421], [2.978129, 4.076707, 9.066315], [0.004261, 7.948561, 3.022105], [0.004261, 7.948561, 6.04421], [0.004261, 7.948561, 9.066315], [1.295653, 1.781348, 1.511052], [1.295653, 1.781348, 4.533157], [1.295653, 1.781348, 7.555262], [1.540155, 10.031874, 1.511052], [1.540155, 10.031874, 4.533157], [1.540155, 10.031874, 7.555262], [1.540155, 10.031874, 10.577367], [4.304867, 0.977028, 0.0], [4.304867, 0.977028, 3.022105], [4.304867, 0.977028, 6.04421], [4.304867, 0.977028, 9.066315], [-1.437656, 10.811824, 3.022105], [-1.437656, 10.811824, 6.04421], [-1.437656, 10.811824, 9.066315], [0.067707, 5.015073, 1.511052], [0.067707, 5.015073, 4.533157], [0.067707, 5.015073, 7.555262], [2.979221, 7.245262, 1.511052], [2.979221, 7.245262, 4.533157], [2.979221, 7.245262, 7.555262], [2.979221, 7.245262, 10.577367], [0.211317, 1.94091, 12.040415], [0.211317, 1.94091, 14.96651], [0.211317, 1.94091, 17.892605], [2.762703, 2.097793, 12.040415], [2.762703, 2.097793, 14.96651], [2.762703, 2.097793, 17.892605], [2.762703, 2.097793, 0.0], [0.080638, 5.986412, 12.040415], [0.080638, 5.986412, 14.96651], [0.080638, 5.986412, 17.892605], [2.863571, 5.946957, 12.040415], [2.863571, 5.946957, 14.96651], [2.863571, 5.946957, 17.892605], [2.863571, 5.946957, 0.0], [0.181506, 9.835576, 12.040415], [0.181506, 9.835576, 14.96651], [0.181506, 9.835576, 17.892605], [2.732892, 9.992459, 12.040415], [2.732892, 9.992459, 14.96651], [2.732892, 9.992459, 17.892605], [2.732892, 9.992459, 0.0], [1.440676, 11.913642, 10.577367], [1.440676, 11.913642, 13.503462], [1.440676, 11.913642, 16.429557], [1.440676, 11.913642, 19.355652], [1.604401, 3.868892, 13.503462], [1.604401, 3.868892, 16.429557], [1.604401, 3.868892, 19.355652], [4.155788, 4.025774, 10.577367], [4.155788, 4.025774, 13.503462], [4.155788, 4.025774, 16.429557], [4.155788, 4.025774, 19.355652], [-1.211579, 7.907595, 13.503462], [-1.211579, 7.907595, 16.429557], [-1.211579, 7.907595, 19.355652], [1.339808, 8.064477, 10.577367], [1.339808, 8.064477, 13.503462], [1.339808, 8.064477, 16.429557], [1.339808, 8.064477, 19.355652], [1.503533, 0.019727, 13.503462], [1.503533, 0.019727, 16.429557], [1.503533, 0.019727, 19.355652], [2.969191, 4.062578, 12.040415], [2.969191, 4.062578, 14.96651], [2.969191, 4.062578, 17.892605], [-0.024982, 7.870791, 12.040415], [-0.024982, 7.870791, 14.96651], [-0.024982, 7.870791, 17.892605], [-0.024982, 7.870791, 0.0], [1.397914, 1.904106, 10.577367], [1.397914, 1.904106, 13.503462], [1.397914, 1.904106, 16.429557], [1.397914, 1.904106, 19.355652], [1.546295, 10.029263, 13.503462], [1.546295, 10.029263, 16.429557], [1.546295, 10.029263, 19.355652], [4.361988, 1.085505, 12.040415], [4.361988, 1.085505, 14.96651], [4.361988, 1.085505, 17.892605], [-1.417779, 10.847864, 12.040415], [-1.417779, 10.847864, 14.96651], [-1.417779, 10.847864, 17.892605], [-1.417779, 10.847864, 0.0], [0.005116, 4.881179, 10.577367], [0.005116, 4.881179, 13.503462], [0.005116, 4.881179, 16.429557], [0.005116, 4.881179, 19.355652], [2.939093, 7.05219, 13.503462], [2.939093, 7.05219, 16.429557], [2.939093, 7.05219, 19.355652]]}, "structure_after_relaxing_A": {"symbols": ["O", "O", "O", "O", "O", "O", "O", "O", "O", "O", "O", "O", "O", "O", "O", "O", "O", "O", "O", "O", "O", "O", "O", "O", "O", "O", "O", "O", "O", "O", "O", "O", "O", "O", "O", "O", "O", "O", "O", "O", "O", "O", "In", "In", "In", "In", "Al", "Al", "Al", "Al", "Al", "Al", "Al", "Al", "Al", "Al", "Ga", "Ga", "Ga", "Ga", "Ga", "Ga", "Ga", "Ga", "Ga", "Ga", "Ga", "Ga", "Ga", "Ga", "O", "O", "O", "O", "O", "O", "O", "O", "O", "O", "O", "O", "O", "O", "O", "O", "O", "O", "O", "O", "O", "O", "O", "O", "O", "O", "O", "O", "O", "O", "O", "O", "O", "O", "O", "O", "O", "O", "O", "O", "O", "O", "Al", "Al", "Al", "Al", "Al", "Al", "Al", "Al", "Al", "Al", "Al", "Al", "Al", "Al", "Ga", "Ga", "Ga", "Ga", "Ga", "Ga", "Ga", "Ga", "Ga", "Ga", "Ga", "Ga", "Ga", "Ga"], "cell": [[5.79, 0.0, 0.0], [-2.845791, 11.933369, 0.0], [0.0, 0.0, 20.8187]], "positions": [[0.170161, 1.858422, 0.025967], [0.159833, 1.809581, 3.033971], [0.161648, 1.794958, 6.04421], [0.169581, 1.854318, 9.062965], [2.673118, 1.905194, 3.037591], [2.673943, 1.900248, 6.04421], [2.687806, 1.919881, 9.057853], [0.110405, 6.021927, 0.007248], [0.143056, 6.064853, 3.026234], [0.14448, 6.068286, 6.04421], [0.109186, 6.015848, 9.081273], [2.92007, 6.1984, 3.037059], [2.919222, 6.204329, 6.04421], [2.897592, 6.181123, 9.023146], [0.184555, 9.851233, 0.024383], [0.188417, 9.861574, 3.029611], [0.187159, 9.857999, 6.04421], [0.18318, 9.847347, 9.067847], [2.718974, 9.94795, 3.032027], [2.715973, 9.954465, 6.04421], [2.71872, 9.967437, 9.047677], [1.423068, 11.869397, 1.534793], [1.419859, 11.862389, 4.533157], [1.420433, 11.865426, 7.553574], [1.477737, 3.782807, 1.511414], [1.460451, 3.779613, 4.533157], [1.476435, 3.782199, 7.568549], [1.540576, 3.825877, 10.688608], [4.391495, 3.953283, 1.50086], [4.383364, 3.977913, 4.533157], [4.379756, 3.965837, 7.574917], [-1.143683, 7.992215, 1.532052], [-1.143533, 7.99454, 4.533157], [-1.142061, 7.987544, 7.55264], [-1.182028, 7.949163, 10.554249], [1.329012, 8.126625, 1.531193], [1.336253, 8.132094, 4.533157], [1.330722, 8.127052, 7.553765], [-1.39659, 11.871251, 1.533345], [-1.394857, 11.852549, 4.533157], [-1.395178, 11.866604, 7.549075], [-1.369418, 11.899055, 10.543461], [3.001013, 4.084942, -0.026498], [2.985301, 4.079609, 3.016352], [2.978129, 4.076707, 6.04421], [3.001296, 4.081765, 9.117276], [0.00667, 7.94574, 3.030808], [0.004261, 7.948561, 6.04421], [-0.00785, 7.916179, 9.0669], [1.306896, 1.803303, 1.535148], [1.295653, 1.781348, 4.533157], [1.305846, 1.801464, 7.545696], [1.534906, 10.033119, 1.532435], [1.540155, 10.031874, 4.533157], [1.537951, 10.029326, 7.552088], [1.541824, 10.02782, 10.544805], [4.327353, 1.001412, 0.043433], [4.305885, 0.989783, 3.03735], [4.304867, 0.977028, 6.04421], [4.326232, 0.995691, 9.048614], [-1.438071, 10.810829, 3.029304], [-1.437656, 10.811824, 6.04421], [-1.431632, 10.821968, 9.054307], [0.074372, 4.997115, 1.528125], [0.067707, 5.015073, 4.533157], [0.071532, 5.000037, 7.548595], [2.976789, 7.256351, 1.541829], [2.979221, 7.245262, 4.533157], [2.977192, 7.250042, 7.545183], [2.955083, 7.143449, 10.572533], [0.208305, 1.875424, 12.034948], [0.211317, 1.94091, 14.96651], [0.20876, 1.887202, 17.886695], [2.755988, 2.0731, 12.040643], [2.762703, 2.097793, 14.96651], [2.754125, 2.075292, 17.891806], [2.687681, 1.921384, 0.036225], [0.10269, 6.033472, 12.05277], [0.080638, 5.986412, 14.96651], [0.105068, 6.031638, 17.865128], [2.867534, 5.970635, 12.002751], [2.863571, 5.946957, 14.96651], [2.86827, 5.972168, 17.92276], [2.898556, 6.182186, 0.071075], [0.180901, 9.839523, 12.039727], [0.181506, 9.835576, 14.96651], [0.182647, 9.842802, 17.880098], [2.725358, 9.976157, 12.022242], [2.732892, 9.992459, 14.96651], [2.730424, 9.975465, 17.898147], [2.719594, 9.965432, 0.043817], [1.429441, 11.884713, 10.55427], [1.440634, 11.90758, 13.502693], [1.440676, 11.913642, 16.429557], [1.4323, 11.886895, 19.361497], [1.602125, 3.870672, 13.510394], [1.604401, 3.868892, 16.429557], [1.541557, 3.830688, 19.230401], [4.265777, 4.003859, 10.770182], [4.156297, 4.039122, 13.534771], [4.155788, 4.025774, 16.429557], [4.270389, 4.000842, 19.155444], [-1.215624, 7.914294, 13.500613], [-1.211579, 7.907595, 16.429557], [-1.18186, 7.954245, 19.362039], [1.335654, 8.097437, 10.555027], [1.342187, 8.07043, 13.503755], [1.339808, 8.064477, 16.429557], [1.335356, 8.100116, 19.36147], [1.504442, 0.002363, 13.494647], [1.503533, 0.019727, 16.429557], [1.477188, -0.031345, 19.370779], [2.965029, 4.052188, 12.098537], [2.969191, 4.062578, 14.96651], [2.962725, 4.05596, 17.838553], [-0.019292, 7.901885, 12.039158], [-0.024982, 7.870791, 14.96651], [-0.01602, 7.898812, 17.883145], [-0.0061, 7.919785, 0.023292], [1.348546, 1.837083, 10.550158], [1.392256, 1.880862, 13.49468], [1.397914, 1.904106, 16.429557], [1.352041, 1.838319, 19.363461], [1.546093, 10.030743, 13.501324], [1.546295, 10.029263, 16.429557], [1.542059, 10.031874, 19.369405], [4.3457, 1.06034, 12.022627], [4.361988, 1.085505, 14.96651], [4.348301, 1.072657, 17.901344], [-1.427096, 10.830071, 12.029012], [-1.417779, 10.847864, 14.96651], [-1.424524, 10.836679, 17.885967], [-1.432415, 10.820763, 0.033868], [0.03803, 4.940604, 10.589916], [0.003807, 4.894886, 13.495614], [0.005116, 4.881179, 16.429557], [0.038239, 4.941529, 19.32453], [2.937696, 7.051251, 13.495165], [2.939093, 7.05219, 16.429557], [2.955783, 7.150079, 19.344533]]}}, "run_times": ["r²SCAN relaxation of a strained layer in the DFT code, 2 runs (20 atoms): 15 to 53 s each on 16 vCPUs (AMD EPYC, Intel Xeon).", "r²SCAN bands and permittivity of a strained layer in the DFT code, 2 runs (20 atoms): 75 to 137 s each on 16 vCPUs (AMD EPYC, Intel Xeon).", "r²SCAN, HSE06, dielectric-dependent hybrid and spin–orbit levels of a strained layer in the DFT code, 2 runs (20 atoms): 51 to 141 s each on 16 vCPUs (AMD EPYC).", "r²SCAN relaxation of the superlattice (140 atoms): 84 s on 16 vCPUs (AMD EPYC)."]}